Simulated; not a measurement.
{"formula": "MnPt7Ge2", "space_group": "I4/mmm", "property": "magnetic ground state among collinear orders", "method": {"name": "r²SCAN", "program": "dft", "known_error": "On metals of V to Ni other than oxides and halides in our tests, it told rightly whether a magnet has a net moment or is an antiferromagnet in 82 of 96, made strong magnets' net moments 14% too large on average, and gave moments to 13 of 22 that have no magnetic order. Its competing phases and elements may have used any of our builds. Put on one zero, their energies agreed within 0.13 meV per atom in nine of ten, but about one magnetic run in fifty ended in another state."}, "notes": ["The moments are spins alone, and a site's is that within a sphere whose radius is about 0.4 of its atom's shortest bond.", "A label such as Pt1 counts that element's sites, in the structure's order.", "The values with spin–orbit coupling rest on a further run, with no atom moved and the spins started along c. All the others leave it out.", "Plain r²SCAN's moments in the antiferromagnetic metals that we tested were about right where the measured ones are large, but 1 to 2 μB too high where those are about 2 μB or less. Plain r²SCAN also gives moments, small or large, to many metals that have no magnetic order."], "caution": "Some of these results are doubtful; see the notes after them.", "structure": {"cell": {"a": 3.987, "c": 20.087}, "sites": [["Mn", "2a", 0, 0, 0], ["Pt", "2b", 0, 0, 0.5], ["Pt", "4d", 0, 0.5, 0.25], ["Pt", "8g", 0, 0.5, 0.0975], ["Ge", "4e", 0, 0, 0.3271]], "relaxed_in": "r²SCAN", "starting_structure": "a calculated one from the Alexandria database"}, "values": {"magnetic_order": "antiferromagnetic", "kind_of_order_is_decided_in_this_method": true, "net_moment_μB_per_formula_unit": 0.0, "site_moments_μB": {"Mn": [4.17, -4.17], "Pt1": [0.15, -0.15], "Pt3": [0.07, -0.07]}, "with_spin_orbit": {"sizes_of_spin_moments_μB": {"Mn": 4.17}}, "without_it_on_the_same_k_points": {"sizes_of_spin_moments_μB": {"Mn": 4.18}}, "list_of_orders": [{"order": "the ground state's order (spins opposed in none of the Mn–Mn pairs at 3.99 Å and all at 10.43 Å)", "energy_meV_per_magnetic_atom": -7.8}, {"order": "parallel spins", "energy_meV_per_magnetic_atom": 0}, {"order": "spins opposed in 1/4 of the Mn–Mn pairs at 3.99 Å and 3/4 at 10.43 Å", "energy_meV_per_magnetic_atom": 27}, {"order": "spins opposed in half of the Mn–Mn pairs at 3.99 Å and half at 10.43 Å", "energy_meV_per_magnetic_atom": 46}, {"order": "spins opposed in all of the Mn–Mn pairs at 3.99 Å and half at 10.43 Å", "energy_meV_per_magnetic_atom": 86}]}, "ground_state": {"method": "r²SCAN", "program": "dft", "energy_above_hull_meV_per_atom": 3}, "notes_on_the_results": {"notes": ["By their coarse meshes of k-points, the list's energies can be several meV off.", "Spins are parallel out to 8.91 Å, and opposed in all of the Mn–Mn pairs at 10.43 Å and in none at 11.28 Å. The spins form alternating (001) layers, 10.0 Å apart.", "This is the lowest state found from five collinear starts. The list's distances and energies, per Mn, are from rougher runs with fewer k-points, on the structure relaxed from parallel spins. With the full k-points, and relaxed only where that promised a gain, this state lies 8.9 meV per Mn below parallel spins. Relaxing this order promised next to no gain, so its structure is the one to which the parallel start relaxed."]}}